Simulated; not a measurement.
{"formula": "LaRhIn", "space_group": "C2/m", "property": "Bader charges", "method": {"name": "r²SCAN, with Bader's analysis of the density", "program": "our DFT code", "known_error": "In our tests on over 100 crystals, our DFT code's and VASP's mean charges of an element differed by 0.01 e in the median, and by about 0.3 e at most, in perchlorates, where our DFT code's match a calculation with all the electrons."}, "notes": ["A Bader charge is not an oxidation state: in a salt it's usually smaller, and in an alloy it also counts how the atoms share the space.", "Our own script averages the atoms' charges, and gives any maximum of the density on a bond between two like atoms of a non-metal or metalloid to those atoms.", "Electrons between the atoms, as in an electride, count as an atom's unless the density has a maximum there."], "values": {"mean_charges_e": {"La": 1.36, "Rh": -1.11, "In": -0.25}, "mean_basin_volumes_Å3": {"La": 23.1, "Rh": 23.2, "In": 25.8}}, "structure": {"cell": {"a": 11.875, "b": 4.821, "c": 5.188, "beta": 103.43}, "sites": [["La", "4i", 0.1306, 0, 0.3196], ["Rh", "4i", 0.1963, 0, 0.8527], ["In", "4i", 0.4162, 0, 0.2002]], "relaxed_in": "r²SCAN", "starting_structure": "a calculated one from the Alexandria database"}, "ground_state": {"method": "r²SCAN", "program": "our DFT code", "energy_above_hull_meV_per_atom": 0, "magnetic_order": "none"}, "run_times": {"this_property": ["Our DFT code, r²SCAN single point with Bader charges (6 atoms, 750 k-points): 15 s on 16 vCPUs (AMD EPYC)."]}}